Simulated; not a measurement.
{"formula": "RbPu2Br6", "space_group": "P-31m", "property": "refractive index and optical absorption", "method": {"name": "r²SCAN+rVV10 by independent particles, moved to HSE06's gap, without excitons, local fields, phonons or spin–orbit coupling", "program": "dft", "known_error": "We have no test on magnets, and in our tests on 54 other crystals with direct gaps over 1.2 eV, it missed the refractive index measured below the gap by 3% on average."}, "notes": ["Spin–orbit coupling, which is left out, splits a partly filled f shell, and may change the gap and this spectrum markedly.", "The onsets share the error of HSE06's gap. We have no test on such magnets, and in our tests on four magnetic dioxides of actinides HSE06 missed the measured gap by 0.3 eV on average.", "The remaining notes are on the crystal's structure and ground state.", "A partly filled 5f shell has several states in r²SCAN, and a calculation can end in one that is up to 0.1 eV per atom above the lowest, with another gap and another ranking of the magnetic orders. In our tests, r²SCAN put plutonium's dihalides, Pu₂Cl₅ and Pu₂Br₅ 50 to 150 meV per atom below mixtures of the metal and the trihalide. That is doubtful, since a study of the phase diagram of Pu and PuCl₃ found no lower chloride (Los Alamos report LADC-5728).", "r²SCAN puts the filled 5f levels of plutonium too high and the empty ones too low, so the real gap may be much wider than r²SCAN's, as it was by 1.5 to 2 eV in our tests of three dioxides.", "r²SCAN+rVV10 can choose the wrong magnetic order, or give one to a crystal that really has none."], "caution": "Some of these results are doubtful; see the notes after them.", "structure": {"cell": {"a": 7.62, "c": 7.018}, "sites": [["Rb", "1a", 0, 0, 0], ["Pu", "2d", "1/3", "2/3", 0.5], ["Br", "6k", 0.3748, 0, 0.2578]], "relaxed_in": "r²SCAN+rVV10", "starting_structure": "a calculated one from the Alexandria database"}, "values": {"refractive_index_at_long_wavelengths": 2.27, "electronic_permittivity": 5.54, "refractive_index_at_589_nm": 1.88, "refractive_index_at_589_nm_by_polarisation": {"across c": 1.85, "along c": 1.93}, "birefringence_at_long_wavelengths": 1.294, "birefringence_at_589_nm": 0.221, "abbe_number": null, "onset_of_direct_absorption_at_1_per_μm_eV": 0.65, "onset_above_band_gap_eV": 0.0, "onset_of_direct_absorption_at_10_per_μm_eV": 0.65, "direct_absorption_at_589_nm_per_μm": 0.33, "efficiency_of_an_ideal_solar_cell_0.5_μm_thick_by_direct_absorption_percent": 5.1}, "ground_state": {"method": "r²SCAN+rVV10", "program": "dft", "energy_above_hull_meV_per_atom": 28, "magnetic_order": "antiferromagnetic", "kind_of_order_is_decided_in_this_method": false}, "notes_on_the_results": {"notes": ["Every transition is moved up by 0.35 eV, which makes the least direct gap 0.65 eV, as in HSE06. That is also its band gap.", "The transition across r²SCAN+rVV10's least direct gap is weak: its Kane energy 2|p|²/m is 0.04 eV, as a mean over polarisations (0.06 across c and 0.00 along c). No transition at that point up to 3.0 eV higher has a mean Kane energy of 1 eV. But absorption is strong just above that gap, so the transition across the least direct gap doesn't describe the edge.", "Some polarisation reaches 1 per μm at 0.65 eV, but from 1.40 to 2.44 eV none does, and only at 2.56 eV do they all. By axis, it is first reached at 0.65 eV across c and 2.48 eV along c. In between, the strongest absorption falls back to 0.00 per μm, at 0.78 eV.", "Up to 8 eV, the mean ε₂, smoothed by 0.1 eV, has 5 peaks, of which the lowest in energy and the most prominent are 8.6 at 0.7 eV, 0.88 at 2.7 eV, 0.92 at 3.4 eV and 3.5 at 6.5 eV.", "Light of 589 nm lies above the direct gap, so the index there is the real part of a complex one, which we haven't tested and which can change fast with the wavelength. The mean index rises by 0.1904 from 656 to 486 nm, for an Abbe number of 4.6, which doesn't count, since the crystal absorbs at or near those wavelengths.", "The mean indices, the absorption, its onsets and the efficiency are from n and k averaged over the three principal polarisations, whose permittivities are the eigenvalues of the complex tensor. The electronic permittivity is the mean of those eigenvalues in the static limit, and so needn't be the mean index squared. At 589 nm the three polarisations have indices of 1.74, 1.93 and 1.96, and coefficients 4πk/λ of 0.36, 0.11 and 0.51 per μm. The calculated state has less symmetry than the space group, so the principal polarisations aren't those that the space group singles out, and this spectrum is that of one domain. A figure across c is from ε averaged over that plane. The onsets that are given for single polarisations are for linear ones, which needn't be these. Where the polarisations differ much, a real film or powder can be far from their mean, depending on its grains' size and orientation.", "Sunlight (AM1.5G) offers 61.1 mA/cm² above the band gap of 0.65 eV, of which a film 500 nm thick on a mirror, with no reflection at its front, absorbs 16.2. With only the radiative loss of a perfect absorber with that gap, a film's efficiency would be 5.1%. That is as uncertain as the absorption near the edge.", "At photon energies where a polarisation has a negative ε₁ and an ε₂ under 0.05, it reflects light and hardly absorbs it, so its k counts as zero in the absorption, the onsets and the efficiency. That holds for a uniform film, and for these smeared lines, which have no far tails. Lines with tails could absorb much of that light, and so could a film of very fine grains, unless all three ε₁ are negative. Counting that k would raise the efficiency from 5.1 to 9.2%. Part of the solar current comes from photon energies at which a polarisation has a negative ε₁, and a flat face would reflect over 90% of its light. Leaving those k out would lower the efficiency from 5.1 to 3.9%.", "The shift exceeds the gap that it corrects, so the strength of the absorption near the edge is uncertain. Where that absorption is strong, the index is uncertain too, even at long wavelengths. In a magnet one shift for all transitions is crude, and those within an ion's own shell, which colour many such crystals, are missing. Its magnetic order, with its orbitals, has less symmetry than the given structure, and so adds to any difference between polarisations. Domains, or warmth, would average that part out. With Pu, spin–orbit coupling could lower the edge by anything from almost nothing to about 1.2 eV, and no value from this spectrum is corrected for that. If p, d or f levels of Pu form a band edge, spin–orbit coupling mixes them, which can brighten a weak or forbidden transition, though not one that parity forbids, and can shrink the spread between polarisations. r²SCAN+rVV10 misplaces the f levels of Pu, so the transitions from or to them are unreliable.", "The order of its spins splits polarisations that the given structure makes alike, so the spread of the onsets is unsure, and the birefringence may owe something to that order.", "The remaining notes are on the crystal's structure and ground state.", "The ground state's moments on plutonium are the spins alone, without the orbital moments that spin–orbit coupling brings. The real moments on plutonium, and their order, may be quite different, or they may vanish.", "The magnetic order is undecided, since the states that were compared may fill their orbitals differently.", "In its magnetic order, a distortion strains the crystal by up to 2.3% and shifts atoms by up to 0.07 Å, which is averaged out in the structure that is given."]}, "run_times": {"this_property": ["HSE06 single point with band energies, 3 runs (18 atoms, 12 k-points, spin-polarised): from 5.3 min (bands at 7 k-points) to 31 min (bands at 6 k-points) on 32 vCPUs, summing to 45 min.", "PBEsol+U single point, 2 runs (18 atoms, 4 k-points, spin-polarised): 41 to 79 s each on 4 vCPUs (Intel Xeon).", "PBEsol+U search for the lowest filling of the orbitals (18 atoms, 4 k-points, spin-polarised, light settings): 8.1 min on 4 vCPUs (Intel Xeon).", "r²SCAN+rVV10 single point with independent-particle optics, 2 runs (18 atoms, 72 k-points, spin-polarised): 2.8 min (1 k-point for the optics, 73 empty bands) and 29 min (166 empty bands, k·p interpolation between the k-points) on 16 vCPUs.", "Together these used 33 vCPU-hours."]}}